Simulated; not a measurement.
{"formula": "ZnMoF6", "space_group": "R-3", "property": "surface energy and band edges", "of": {"face": "(1 0 -1 4)", "termination": "half a plane of F, with half a plane of F at 0.72 Å and ZnMoF2 at 1.72 Å beneath it as cut"}, "method": {"name": "r²SCAN+U (U = 2.7 eV on Mo) on a slab", "program": "dft"}, "notes": ["Those differ slightly, which adds to the error of any difference between the runs, and can by itself fail a check.", "The cut isn't flat, but goes round some atoms.", "The cut breaks 10.5 Zn–F (2.02 Å) bonds per nm², for the two new faces together.", "In the slab, the orbitals that have a U started from the crystal's own filling. The free atoms were slightly shaken. The outer ions' other fillings weren't searched, and one may lie lower.", "The slab is bare and stoichiometric. A learned potential (PET-OMat) chose its cut and starting positions, from which r²SCAN+U relaxed it.", "The remaining notes are on the crystal's structure and ground state.", "The gap in r²SCAN+U may be too narrow, but a U on Mo or W can also open a gap in a crystal that is really a metal.", "r²SCAN+U can choose the wrong magnetic order, or give one to a crystal that really has none."], "caution": "Some of these results are doubtful; see the notes after them.", "values": {"surface_energy_J_per_m2": null, "ionisation_energy_eV": null, "electron_affinity_eV": null}, "structure": {"cell": {"a": 5.077, "c": 14.115}, "sites": [["Zn", "3a", 0, 0, 0], ["Mo", "3b", 0, 0, 0.5], ["F", "18f", 0.0075, 0.3733, 0.2498]], "relaxed_in": "r²SCAN+U (U = 2.7 eV on Mo)", "starting_structure": "a calculated one from the Materials Project", "slab": {"atoms": 32, "thickness_A": 11.0, "surface_cell": {"a": 5.08, "b": 7.52, "gamma": 90.0}}}, "ground_state": {"method": "r²SCAN+U", "program": "dft", "energy_above_hull_meV_per_atom": 0, "magnetic_order": "ferromagnetic", "kind_of_order_is_decided_in_this_method": false}, "notes_on_the_results": {"notes": ["The slab, or the cell that it's set against, may not have kept the crystal's state of spins and orbitals. So its figures are unreliable, and none is given as a value.", "The remaining notes are on the crystal's structure and ground state.", "The magnetic order is undecided, since the lowest states are too close to rank with confidence.", "The gap depends on the order: in r²SCAN+U and on the same k-points, another state, with opposed spins and no net moment, has a gap that is 0.05 eV wider."], "on_the_method": {"known_error": "None applies, since it gives no value."}}, "run_times": {"this_property": ["The learned potential PET-OMat, first guess at the structure, which DFT may not use (8 atoms): 7 s on 4 vCPUs (Intel Xeon).", "The learned potential PET-OMat, screening and relaxations of candidate slabs, 3 runs (at most 96 atoms): from 79 s (1 face) to 10 min (14 faces) on 16 vCPUs (AMD EPYC), summing to 13 min.", "r²SCAN+U relaxation in a fixed cell, 8 runs (spin-polarised): from 19 s (8 atoms, 120 k-points, 5 steps) to 4.1 min (48 atoms, 12 k-points, cell with vacuum, 9 steps) on 16 vCPUs (Intel Xeon), summing to 13 min.", "r²SCAN+U single point, 3 runs (8 atoms, spin-polarised): from 16 s (108 k-points) to 17 s (112 k-points) on 4 vCPUs (Intel Xeon), summing to 49 s.", "r²SCAN+U single point, 5 runs (spin-polarised, cell with vacuum): from 24 s (24 atoms, 16 k-points) to 67 s (40 atoms, 12 k-points) on 16 vCPUs (Intel Xeon), summing to 3.5 min.", "r²SCAN+U single point with band energies (48 atoms, 12 k-points, bands at 29 k-points, spin-polarised, cell with vacuum): 56 s on 16 vCPUs (AMD EPYC).", "r²SCAN+U single point with band energies (8 atoms, 4×4×4 k-mesh, bands at 1 k-point, spin-polarised): 8 s on 4 vCPUs (Intel Xeon).", "HSE06 single point (8 atoms, 4×4×4 k-mesh, spin-polarised): 11 s on 16 vCPUs (AMD EPYC).", "PBEsol+U single point, 2 runs (8 atoms, 25 k-points, spin-polarised): 5 to 6 s each on 4 vCPUs (AMD EPYC).", "PBEsol+U search for the lowest filling of the orbitals (8 atoms, 25 k-points, spin-polarised, light settings): 10 s on 4 vCPUs (AMD EPYC).", "HSE06 single point (8 atoms, 4×4×4 k-mesh, spin-polarised): 23 s on 16 vCPUs (AMD EPYC).", "Together these used 8.4 vCPU-hours.", "These runs were for 4 cuts of its faces together."]}}